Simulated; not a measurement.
{"formula": "Ca(OH)2", "space_group": "P-3m1", "property": "the electronic and static permittivities, Born charges and optical vibrations at Γ", "method": {"name": "the dielectric response, starting from the crystal as relaxed in r²SCAN+rVV10", "program": "our DFT code", "run_in": "r²SCAN+rVV10", "as_run": ["Our DFT code calculated the response to a field by perturbation theory in r²SCAN, and the vibrations at Γ from displacements in r²SCAN+rVV10, for the relaxed crystal."], "by_quantity": ["birefringence: r²SCAN, of the electrons alone, at long wavelengths; in size", "electronic permittivity: r²SCAN", "refractive index: r²SCAN, of the electrons alone, at long wavelengths"], "in_general": "Perturbation theory gives the electronic permittivity and, except in most magnets, the Born charges. Where it can't take the ground state's functional, another stands in. Harmonic vibrations give the ions' part. Against measurements, r²SCAN's electronic permittivity was typically 5% off (HSE06's 2%), at worst 31% high or 66% low, and the top frequency 3%. Across 120 crystals, r²SCAN's static permittivity was typically 4% off below 20, and 21% above. Our DFT code gives the electrons' response and force constants. A repeat uses VASP. Our own scripts take slopes where runs give only forces or Berry phases, impose symmetry and sum rules, find the modes, and apply Gonze and Lee's formulas."}, "notes": ["Our DFT code calculated the response to a field by perturbation theory in r²SCAN, and the vibrations at Γ from displacements in r²SCAN+rVV10, for the relaxed crystal."], "values": {"electronic_permittivity": "2.59 (in r²SCAN)", "static_permittivity": 9.2, "refractive_index": "1.61 (in r²SCAN)", "birefringence": "0.053 (in r²SCAN)", "lowest_optical_vibration_at_Γ_in_cm⁻¹": 260, "highest_vibration_at_Γ_without_the_longitudinal_shift_in_cm⁻¹": 3790, "highest_vibration_at_Γ_with_the_longitudinal_shift_in_cm⁻¹": 3803}, "structure": {"cell": {"a": 3.568, "c": 4.762}, "sites": [["Ca", "1a", 0, 0, 0], ["O", "2d", "1/3", "2/3", 0.2402], ["H", "2d", "1/3", "2/3", 0.4426]], "relaxed_in": "r²SCAN+rVV10", "starting_structure": "a measured one from the Crystallography Open Database"}, "notes_on_the_results": {"notes": ["Electronic permittivity ε∞, with the ions held: 2.65 in the plane of a and b and 2.48 along c, with a mean of 2.59. Well below the gap and above the vibrations, the mean gives a refractive index of 1.610, and the birefringence is 0.053, with the lower index for a field along c.", "Born charges in e, as means over directions: Ca +2.28, O −1.51, H +0.37.", "Static permittivity, with the ions free and the cell held: 11.6 in the plane of a and b and 4.29 along c, with a mean of 9.19. Of the 6.60 that the ions add to the mean, 5.61 comes from the vibration at 282 cm⁻¹ (kinetic energy 53% O, 32% Ca and 15% H) and 0.60 from that at 351 cm⁻¹ (51% O and 46% Ca). The polar vibrations' mean frequency, weighted by what each adds and taken over inverse squares, is 290 cm⁻¹.", "Optical vibrations at Γ, without the longitudinal shift, in cm⁻¹: 260 (×2), 282* (×2), 340* (×2), 351*, 380, 720 (×2), 3769, 3790*. Those marked * are infrared-active. The lowest one's kinetic energy is 99% O, and the highest one's 94% H. With the field that a long polar wave brings, the highest frequency in any direction is 3803 cm⁻¹."]}, "run_times": {"this_calculation": ["Our DFT code, r²SCAN+rVV10 finite-difference Γ-point phonons with their ground state (5 atoms, 240 k-points): 31 s on 16 vCPUs (AMD EPYC).", "Our DFT code, r²SCAN DFPT permittivity and Born charges with their ground state (5 atoms, 240 k-points): 14 s on 4 vCPUs (Intel Xeon).", "Together these used 9.2 vCPU-minutes."]}}